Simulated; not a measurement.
{"formula": "Zr5ZnSb9", "space_group": "P4/n", "property": "Mössbauer parameters", "of": {"nucleus": "121Sb"}, "method": {"name": "r²SCAN", "program": "dft", "known_error": "In our tests its isomer shifts missed 16 measured ones by 0.5 mm/s on average, and its quadrupole couplings missed 83 measured ones of various elements, three of them Sb's, by 10% in the median."}, "notes": ["The parameters are for atoms at rest. Velocities are for the γ ray of 37.13 keV. The coupling is eQVzz, for the ground level's tabulated quadrupole moment Q of −543 mb (Stone, IAEA, INDC(NDS)-0833, 2021). A site's number counts its element's sites in the structure's order.", "The isomer shift is against InSb, from the density at the nucleus by a straight line that is fitted to the measured shifts of 16 sites. In our tests that line put InSb itself at +0.47 mm/s, and not at zero. How well it ranks similar crystals hasn't been tested.", "Spin–orbit coupling is left out, which can move the gradients at and beside Sb. In our tests it moved some heavy elements' by next to nothing, and Bi's in Bi₂Se₃ by over half.", "Where the asymmetry is near 1, the signs and Vzz's axis say little."], "caution": "Some of these results are doubtful; see the notes after them.", "values": {"sites": {"Sb1": {"isomer_shift_mm_per_s": 0.48, "quadrupole_coupling_mm_per_s": 0.45, "Vzz_1e21_V_per_m2": -1.03, "asymmetry": 0, "Vzz_axis": "along c (towards a neighbouring Zr)"}, "Sb2": {"isomer_shift_mm_per_s": 0.15, "quadrupole_coupling_mm_per_s": 12.1, "Vzz_1e21_V_per_m2": -27.6, "asymmetry": 0.43, "Vzz_axis": "at 88° to its shortest bond (to Zn)"}, "Sb3": {"isomer_shift_mm_per_s": 0.4, "quadrupole_coupling_mm_per_s": 1.89, "Vzz_1e21_V_per_m2": -4.31, "asymmetry": 0.97, "Vzz_axis": "at 12° to its shortest bond (to Zr)"}}, "mean_isomer_shift_mm_per_s": 0.3}, "structure": {"origin_choice": 2, "cell": {"a": 8.973, "c": 8.755}, "sites": [["Zr", "2c", 0.25, 0.25, 0.258], ["Zr", "8g", 0.0492, 0.6477, 0.2648], ["Zn", "2a", 0.25, 0.75, 0], ["Sb", "2c", 0.25, 0.25, 0.6076], ["Sb", "8g", 0.0342, 0.1593, -0.0004], ["Sb", "8g", 0.051, 0.6504, 0.617]], "relaxed_in": "r²SCAN", "starting_structure": "a guess, made by putting other elements into another crystal's structure, and relaxing or resizing it with learned potentials"}, "ground_state": {"method": "r²SCAN", "program": "dft", "energy_above_hull_meV_per_atom": 7, "magnetic_order": "none"}, "notes_on_the_results": {"notes": ["At Sb1, a coarser mesh of k-points changes the quadrupole coupling by 0.05 mm/s.", "By Löwdin's projections, Sb1's valence shell holds 1.63 s and 3.59 p electrons, of which the p orbital along the axis of Vzz holds 1.20 electrons, and the two across it 1.19 each on average; Sb2's valence shell holds 1.62 s and 3.52 p electrons, of which the p orbital along the axis of Vzz holds 1.35 electrons, and the two across it 1.09 each on average; Sb3's valence shell holds 1.62 s and 3.58 p electrons, of which the p orbital along the axis of Vzz holds 1.21 electrons, and the two across it 1.18 each on average. These counts move charge from anions to cations, so they compare only between sites with like neighbours, and to about 0.03 electron. In our tests such counts followed large changes of a gradient, but not always those of about 10%. In a few test crystals an s electron was worth about −19 mm/s of shift, and a p electron +1."]}, "run_times": {"this_property": ["r²SCAN single point with electric field gradients, 2 runs (30 atoms): 36 s (128 k-points) and 42 s (96 k-points) on 16 vCPUs (Intel Xeon).", "r²SCAN single point (30 atoms, 128 k-points): 89 s on 16 vCPUs (Intel Xeon).", "Together these used 45 vCPU-minutes."]}}